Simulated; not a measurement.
{"formula": "Sc11Mg9Co4", "space_group": "Cmmm", "property": "plasma frequency and Fermi velocity", "method": {"name": "r²SCAN", "program": "The DFT code and BoltzTraP2 26.3.1", "known_error": "In our tests on 28 metals, its plasma frequencies missed the measured ones by 13% in the median and were mostly too high, most of all in the magnets Fe and FeSn, at 1.7 and 2.6 times the measured."}, "notes": ["BoltzTraP2 interpolated the bands from 1372 irreducible k-points. The sums over the Fermi surface are at 300 K, without spin–orbit coupling. The plasma frequency is Drude's, unscreened. All electrons are taken to have one mean free path λ, which isn't calculated. Correlations that make electrons heavier are left out.", "These are the figures of the magnetic order that is given, and can change much with that order.", "The remaining notes are on the crystal's structure and ground state.", "r²SCAN puts the magnetic metals Cr, Fe and Co too low in energy beside many of their compounds, so one that has been made can seem unstable, most of all where that element is among its competing phases.", "r²SCAN can give a metal moments that are too large, or that the real one lacks, and can choose the wrong order."], "values": {"plasma_frequency_eV": 2.53, "rms_fermi_velocity_1e5_m_per_s": 2.73, "resistivity_times_mean_free_path_1e-16_ohm_m2": 23.4, "lowest_plasma_frequency_eV": 2.27, "highest_plasma_frequency_eV": 2.94, "resistivity_times_mean_free_path_along_best_axis_1e-16_ohm_m2": 17.8, "resistivity_times_mean_free_path_along_worst_axis_1e-16_ohm_m2": 29.5, "spin_polarisation_of_current_percent": 40}, "structure": {"cell": {"a": 14.01, "b": 20.947, "c": 3.4}, "sites": [["Sc", "2a", 0, 0, 0], ["Sc", "4g", 0.3047, 0, 0], ["Sc", "4i", 0, 0.1533, 0], ["Sc", "4i", 0, 0.3624, 0], ["Sc", "8p", 0.2372, 0.3387, 0], ["Mg", "2c", 0.5, 0, 0.5], ["Mg", "8q", 0.1129, 0.2511, 0.5], ["Mg", "8q", 0.1455, 0.0735, 0.5], ["Co", "8q", 0.1348, 0.4068, 0.5]], "relaxed_in": "r²SCAN", "starting_structure": "a calculated one from the Alexandria database"}, "ground_state": {"method": "r²SCAN", "program": "dft", "energy_above_hull_meV_per_atom": 61, "magnetic_order": "ferrimagnetic", "kind_of_order_is_decided_in_this_method": false}, "notes_on_the_results": {"notes": ["The plasma frequency is 2.94 eV along c, 2.32 along a and 2.27 along b, with a root mean square of 2.53.", "The resistivity times λ is 17.8 × 10⁻¹⁶ Ω m² along c, 26.1 along a and 29.5 along b, with a harmonic mean of 23.4.", "The mean plasma frequency is 2.12 eV for the majority spin and 1.38 eV for the minority spin, which add in squares. In these sums the two spins have 0.38 and 0.31 states per eV and atom, with root-mean-square velocities of 3.09 and 2.22 × 10⁵ m/s. With one relaxation time, the current's spin polarisation is 40%, in favour of the majority spin."]}, "run_times": {"this_property": ["r²SCAN single point with band energies, 13 runs (24 atoms, 192 k-points, spin-polarised): from 45 s (bands at 36 k-points) to 5.5 min (bands at 320 k-points) on 16 vCPUs, summing to 31 min.", "BoltzTraP2, band interpolation and Boltzmann transport, 5 runs (24 atoms): from 5 s (26 bands, 36 irreducible k-points) to 17 s (28 bands, 1,372 irreducible k-points) on 4 vCPUs (Intel Xeon), summing to 42 s.", "Together these used 8.3 vCPU-hours."]}}